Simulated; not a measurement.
{"formula": "Li2ZrWN4", "space_group": "Pmn2_1", "property": "orbital make-up of the electronic states", "method": {"name": "r²SCAN, with Löwdin's projections of the states", "program": "our DFT code", "known_error": "In our tests on 61 crystals, our DFT code and VASP agreed within 0.05 eV on a centre and 1 point on a share nine times in ten, but another choice of orbitals often changes a share by 10 to 60% of itself, and typically moves a centre by 0.1 eV, or by 0.3 for an early metal's d and 0.7 for a metal's p."}, "notes": ["Our DFT code projects the states on free atoms' orbitals, made orthogonal by Löwdin's method, and our own script averages over energy, so counts and shares are approximate.", "A shell's centre is the mean energy of the middle 80% of its filled states, over all its element's atoms, and its marks are the means around their 10% and 90% points. Its count includes its share of the bonds, so a formally empty shell has one too.", "What a shell has below the lowest energy that is counted, as in the 2s bands of N, O and F, is left out, so its count can be short.", "Energies are from the valence-band top, and states are counted down to −12 eV. A shell may have gaps between its marks, so its centre is a mean and needn't be a level. Weight in a distant band can pull a mark far out, and the centre too.", "The shares of the highest filled and the lowest empty state are means over any states that are degenerate with them. Those within 0.3 eV can differ, since a flatter band nearby can outweigh that state.", "The rest of the states lies in shells that aren't named, such as most elements' outer s, or in no orbital, as between the atoms. Most metals' empty p shells aren't projected on, so their neighbours' counts and shares take in part of that weight.", "These states are calculated without spin–orbit coupling, which would split W 5d.", "The remaining notes are on the crystal's structure and ground state.", "The gap in r²SCAN is typically 20 to 30% too narrow, by our tests."], "structure": {"cell": {"a": 6.884, "b": 6.413, "c": 4.386}, "sites": [["Li", "4b", 0.2434, 0.1478, 0], ["Zr", "2a", 0, 0.6646, 0.0015], ["W", "2a", 0, 0.3174, 0.458], ["N", "2a", 0, 0.3345, 0.0351], ["N", "2a", 0, 0.6121, 0.5109], ["N", "4b", 0.2371, 0.1756, 0.5178]], "relaxed_in": "r²SCAN", "starting_structure": "a calculated one from the Alexandria database"}, "values": {"filled_shells": {"Zr 4d": {"electrons_per_atom": 2.1, "centre_eV": -2.93, "lower_mark_eV": -4.4, "upper_mark_eV": -1.1}, "W 5d": {"electrons_per_atom": 3.5, "centre_eV": -3.82, "lower_mark_eV": -4.7, "upper_mark_eV": -2.3}, "N 2p": {"electrons_per_atom": 4.2, "centre_eV": -2.4, "lower_mark_eV": -4.3, "upper_mark_eV": -0.5}}, "shares_within_0.3_eV_of_the_valence_band_top_percent": {"N 2p": 89, "Zr 4d": 5, "W 5d": 2, "the rest": 4}, "shares_within_0.3_eV_of_the_conduction_band_bottom_percent": {"W 5d": 37, "Zr 4d": 33, "N 2p": 24, "the rest": 6}, "shares_of_the_highest_filled_state_percent": {"N 2p": 92, "Zr 4d": 4, "W 5d": 1, "the rest": 4}, "shares_of_the_lowest_empty_state_percent": {"Zr 4d": 40, "W 5d": 38, "N 2p": 15, "the rest": 7}}, "ground_state": {"method": "r²SCAN", "program": "our DFT code", "energy_above_hull_meV_per_atom": 15, "magnetic_order": "none"}, "run_times": {"this_property": ["Our DFT code, r²SCAN single point with density of states (16 atoms, 96 k-points, 936-point k-mesh for the density of states): 50 s on 16 vCPUs (Intel Xeon)."]}}